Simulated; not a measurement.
{"step": "SiCl(CH3)3* → Si(CH3)3* + Cl*", "face": "Ni(111)", "about": "Part of a network of reactions for the thermal atomic layer deposition of Ni on itself. The slab was cut from the crystal at rev-vdW-DF2's lattice (a = 3.497 Å), and is 6.1 Å thick, with its lowest 50% of atoms held. It's a magnet in rev-vdW-DF2, with up to 0.7 μB on an atom, and the learned potentials that proposed its structures take no spin. In rev-vdW-DF2's tests of this slab with Cl, CO and an adatom, a finer k-mesh than the energies' moved an energy of adsorption by up to 0.01 eV (0.8%), a wider cell (where the site was the same) by 0.007 eV (0.4%), and more held layers by 0.01 eV (0.6%), where the percentages are of those energies' mean size. r²SCAN+rVV10 makes the clean slab a stronger magnet than rev-vdW-DF2 does (0.81 μB an atom against 0.65), and can stand apart on it: counted from CH₄ and H₂, it puts a C atom 0.48 eV higher, against at most 0.13 on the pure metals without spin.", "method": "Plane-wave PAW DFT in our DFT code. rev-vdW-DF2 made the structures and vibrations, from starts that learned potentials proposed, and r²SCAN+rVV10, optB88-vdW and RPBE are single points on those structures. optB88-vdW is close kin to rev-vdW-DF2, so their agreement shows little, and RPBE has no dispersion, so it binds large fragments too weakly. A star marks what is adsorbed. Each fragment is alone in its cell on a clean face, where a film that grows is crowded and rough. Energies are electronic, with no zero-point energy unless they say so. The slab is Ni64, with its lowest 32 atoms held, in a cell of 0.85 nm² by 25 Å, with a dipole correction. Its k-mesh is 2×2 shifted for structures and 3×3 shifted for energies, which are extrapolated from a Gaussian smearing of 0.2 eV. Each energy had a search for lower electronic states. rev-vdW-DF2's also tested for a magnet, and the other methods have spin only where it found one. Wavenumbers are with the slab held still, so by the reduced mass the stretch of a bond to one of its atoms is too low, by up to about half where that atom is much the lighter. Reactants and products are each at their lowest found, and apart, from runs that aren't among those timed here. For a metal complex that any cycle doses, a whole silane, H2, O2, O3 and N2O, that is only among the forms in which it lands from the gas. Free molecules and solids were relaxed in rev-vdW-DF2 too, in cells and meshes of their own, and each method has one cutoff for them and the slab. Atoms count as bonded within 1.22 times the sum of their covalent radii plus 0.1 Å, and hollows of different stacking aren't told apart.", "search": "The learned potential PET-MAD began 18 scans and 40 guesses with the bonds half made, and refined the lowest, which it also tried at 24 other places. Another learned potential climbed from 32 copies of the lowest tops. DFT tried 4 of the lowest paths, and a lower one may exist. Moves between sites and conformers are taken to be faster than the step. One calculator jumped between all these structures, which is the likely cause of any warning on its trajectory's energy.", "known_errors": ["Against 15 barriers of small molecules on Ru, Rh, Ir and NiAl, derived from measurements (three are those of functionals that match molecular beams, one of them RPBE), the mean absolute error was 0.41 eV (46% of the mean size) in rev-vdW-DF2, 0.50 (55%) in r²SCAN+rVV10, 0.35 (39%) in optB88-vdW and 0.16 (18%) in RPBE. On average rev-vdW-DF2 put the 7 from the gas 0.56 eV (77%) too low, the 5 splittings on the surface 0.29 eV (31%) too low and the 3 recombinations 0.28 eV (22%) too high. In rev-vdW-DF2, 29 differences between them of over 0.2 eV (0.87 on average) were 58% off, and 86% had the right sign. So rev-vdW-DF2 missed our pass mark (0.2 eV and 25%, with differences under 50% off and 85% right in sign). RPBE met it. Trends between faces are barely tested. No measured case had a halogen, a precursor or a large ligand, or was on Mo or a silicide.", "A random 162 steps were searched again on PET-MAD alone, about three times as hard and from another seed. In rev-vdW-DF2 its top was over 0.1 eV lower (about 14% of a typical barrier) in 24, and that much higher in 11. Only 10 of the lower ones were converged saddles that lead to the products, and those were at most 0.5 eV lower.", "As a test of the program alone, VASP made r²SCAN+rVV10 single points on the same structures for 1099 steps of smaller fragments without spin. Its barriers differed from our DFT code's by a mean 0.004 eV (0.6% of their mean size), and by at most 0.03."], "outcome": "The top is a saddle that was converged on DFT's forces, with a negative curvature along its mode. DFT relaxations from its two sides gave the structures before and after it. Those could stop at 0.05 eV/Å, so either may be a shelf and no true minimum.", "top_above_the_reactants_eV": {"rev-vdW-DF2": 0.68, "r²SCAN+rVV10": 0.7, "optB88-vdW": 0.76, "RPBE": 1.06, "range": "0.38 eV, 48% of their mean size (0.08 eV without RPBE)"}, "top_above_the_free_molecule_eV": {"rev-vdW-DF2": 0.11, "r²SCAN+rVV10": 0.0, "optB88-vdW": 0.07, "RPBE": 1.41, "range": "1.41 eV, 355% of their mean size (0.11 eV without RPBE)", "signs": "too near zero to tell"}, "reaction_energy_eV": {"rev-vdW-DF2": -0.74, "r²SCAN+rVV10": -0.9, "optB88-vdW": -0.62, "RPBE": -0.19, "range": "0.71 eV, 116% of their mean size (0.28 eV without RPBE)", "signs": "agree"}, "rates": {"about": "By transition-state theory, at kT/h over the highest in free energy of the top and the two sides, with no tunnelling, diffusion or count of equivalent paths. Where two fragments meet, a constant is per site, and is to be multiplied by both coverages. The adsorbate's atoms vibrate harmonically on a rigid slab, with imaginary modes and those under 50 cm⁻¹ raised to that, which understates the entropy of what is loosely bound.", "°C": [200, 300, 400], "forward": {"rev-vdW-DF2_zero_point_change_to_the_top_eV": -0.01, "rev-vdW-DF2_prefactor_over_the_top_at_300_°C_per_s": "8.6e+11", "log10_rate_constant_per_s": {"rev-vdW-DF2": [4.8, 6.0, 6.9], "r²SCAN+rVV10": [4.6, 5.9, 6.8], "optB88-vdW": [4.0, 5.4, 6.4], "RPBE": [0.7, 2.7, 4.1], "range": [4.1, 3.3, 2.8], "range_without_RPBE": [0.8, 0.6, 0.5]}}, "backward": {"rev-vdW-DF2_zero_point_change_to_the_top_eV": 0.01, "rev-vdW-DF2_prefactor_over_the_top_at_300_°C_per_s": "3.0e+12", "log10_rate_constant_per_s": {"rev-vdW-DF2": [-2.8, -0.1, 1.7], "r²SCAN+rVV10": [-4.8, -1.8, 0.4], "optB88-vdW": [-2.4, 0.2, 2.0], "RPBE": [-1.0, 1.4, 3.0], "range": [3.8, 3.2, 2.6], "range_without_RPBE": [2.4, 2.0, 1.6]}}, "from_the_gas": {"about": "Of an ideal gas that is trapped at every collision, and then either leaves or takes this step, on 15 sites a nm².", "collisions_per_site_and_s_at_10_Pa": [7700.0, 7000.0, 6500.0], "log10_chance_per_collision": {"rev-vdW-DF2": [-5.6, -5.2, -4.9], "r²SCAN+rVV10": [-4.4, -4.3, -4.1], "optB88-vdW": [-5.2, -4.9, -4.6], "RPBE": [-19.4, -16.6, -14.6], "range": [15.0, 12.3, 10.5], "range_without_RPBE": [1.2, 0.9, 0.8]}}}, "in_rev-vdW-DF2": {"apart": {"SiCl(CH3)3*": "Cl to 1 Ni", "Si(CH3)3*": "Si to 3 Ni", "Cl*": "Cl to 3 Ni"}, "along_the_path": {"before": {"eV_against_the_top_on_the_structures_mesh": -0.66, "parting_Si5–Cl14_Å": 2.15, "bonded": "Cl to 1 Ni"}, "top": {"eV_against_the_top_on_the_structures_mesh": 0.0, "parting_Si5–Cl14_Å": 2.42, "bonded": "Cl to 3 Ni"}, "after": {"eV_against_the_top_on_the_structures_mesh": -1.44, "parting_Si5–Cl14_Å": 4.36, "bonded": "Si to 3 Ni; Cl to 3 Ni"}}, "at_the_top": {"bonds_to_the_slab_Å": {"Cl14–Ni(s)": [2.31, 2.34, 2.36]}, "own_bonds_Å": {"C1–Si5": 1.87, "Si5–C6": 1.87, "Si5–C10": 1.87, "Si5–Cl14": 2.42}, "bader_charge_e": -0.04, "bader_charges_e": {"C1": -0.74, "Si5": 2.54, "C6": -0.74, "C10": -0.72, "Cl14": -0.6}, "work_function_eV": {"clean": 5.33, "with_it": 3.88}, "d_band_centre_of_the_bonded_atoms_when_clean_eV": -1.46, "moment_of_the_cell_μB": {"clean": 41.45, "with_it": 40.95}, "largest_move_of_a_slab_atom_Å": 0.16, "wavenumbers_cm-1": "124i 36 48 58 99 116 131 144 165 181 205 215 230 249 270 596 654 674 683 729 755 816 838 850 1216 1235 1244 1364 1376 1388 1396 1402 1413 2875 2919 2938 2963 2983 2998 3006 3029 3035", "structure_Å": "C1 0.00 0.00 3.01; H2 -0.05 -0.37 4.06; H3 0.99 -0.25 2.61; H4 -0.77 -0.52 2.42; Si5 -0.30 1.84 3.15; C6 -2.08 2.18 3.63; H7 -2.76 1.93 2.80; H8 -2.24 3.23 3.91; H9 -2.34 1.53 4.48; C10 0.99 2.51 4.34; H11 0.77 3.53 4.67; H12 1.04 1.85 5.22; H13 1.98 2.50 3.86; Cl14 -0.08 3.87 1.86; Ni(s) -0.06 2.25 0.15; Ni(s) -1.35 4.47 0.03; Ni(s) 1.23 4.47 0.02"}}, "notes": ["SiCl(CH3)3* is taken as it lands from the gas, with no full bond from its Si to the slab. A form with one may be much lower, and may be the one in which it lands on another face.", "In RPBE the reactant lies above the free molecule at this structure, so that method's rates here mean little."], "run_times": ["a search for a fragment's poses with the learned potential PET-MAD (78 atoms): 1,531 s on 16 vCPUs (Intel Xeon).", "a search for a step's saddles with the learned potential PET-MAD (78 atoms): 1,288 s on 16 vCPUs (AMD EPYC).", "rev-vdW-DF2 search for a saddle and its ends in our DFT code, with the learned potential PET-MAD choosing the steps, 2 runs (78 atoms): 854 to 2,192 s each on 16 vCPUs (AMD EPYC).", "rev-vdW-DF2 relaxation of a slab in our DFT code (64 atoms): 78 s on 16 vCPUs (AMD EPYC).", "rev-vdW-DF2 single point on a slab in our DFT code, with a search for lower electronic states, 3 runs (64 to 78 atoms): 123 to 339 s each on 16 vCPUs (AMD EPYC, Intel Xeon).", "r²SCAN+rVV10 single point on a slab in our DFT code, with a search for lower electronic states, 2 runs (64 to 78 atoms): 859 to 1,753 s each on 16 vCPUs (AMD EPYC, Intel Xeon).", "optB88-vdW single point on a slab in our DFT code, with a search for lower electronic states, 2 runs (64 to 78 atoms): 391 to 463 s each on 16 vCPUs (Intel Xeon).", "RPBE single point on a slab in our DFT code, with a search for lower electronic states, 2 runs (64 to 78 atoms): 173 to 187 s each on 16 vCPUs (AMD EPYC, Intel Xeon).", "searches for saddles and their ends with a learned potential, and not DFT (78 atoms): 18 s on one shared H100.", "rev-vdW-DF2 force constants of an adsorbate by finite differences in our DFT code, 3 runs (78 atoms): 976 to 1,247 s each on 16 vCPUs (AMD EPYC, Intel Xeon)."]}